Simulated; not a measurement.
{"formula": "RbMgMnCl5", "space_group": "C2/c", "property": "band gap", "method": {"name": "HSE06, without phonons or spin–orbit coupling", "program": "dft"}, "notes": ["Whether the gap is direct is judged in the zone of the magnetic cell, which is twice as large as the crystal's primitive cell and folds its bands.", "Excitations within a partly filled d shell can absorb light far below this gap.", "The remaining notes are on the crystal's structure and ground state.", "r²SCAN+U+rVV10 can choose the wrong magnetic order, or give one to a crystal that really has none."], "structure": {"cell": {"a": 8.563, "b": 11.676, "c": 9.144, "beta": 110.4}, "sites": [["Rb", "4e", 0, 0.3424, 0.25], ["Mg", "4a", 0, 0, 0], ["Mn", "4e", 0, 0.6866, 0.25], ["Cl", "4e", 0, 0.0659, 0.25], ["Cl", "8f", 0.1092, 0.1969, 0.5975], ["Cl", "8f", 0.1949, 0.429, 0.9442]], "relaxed_in": "r²SCAN+U+rVV10 (U = 1.7 eV on Mn)", "starting_structure": "a calculated one from the Alexandria database"}, "values": {"band_gap_eV": 5.72, "gap_type": "direct", "least_direct_gap_eV": 5.72, "sizes_of_the_largest_moments_within_atomic_spheres_μB": {"Mn": 4.35}}, "ground_state": {"method": "r²SCAN+U+rVV10", "program": "dft", "energy_above_hull_meV_per_atom": 55, "band_gap_eV": 4.94, "magnetic_order": "antiferromagnetic"}, "notes_on_the_results": {"on_the_method": {"known_error": "We have no test on such salts of divalent manganese, and in our tests on ten ionic halides without moments, to which it gave 4 to 6 eV, HSE06 was 1.1 to 2.6 eV narrower than the measured band gap."}}, "run_times": {"this_property": ["HSE06 single point with band energies (32 atoms, 8 k-points, bands at 4 k-points, spin-polarised): 72 s on 32 vCPUs (Intel Xeon)."]}}